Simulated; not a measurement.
{"formula": "La8MgNi2Al", "space_group": "Imm2", "property": "relaxed structure and formation energy", "method": {"name": "r²SCAN", "program": "dft", "known_error": "On alloys and other crystals with few anions or none in our tests, it missed measured formation enthalpies by 0.05 eV per atom and volumes by 1.5% on average. Its competing phases and elements may have used any of our builds. Put on one zero, their energies agreed within 0.13 meV per atom in nine of ten, but about one magnetic run in fifty ended in another state."}, "notes": ["A learned potential took the relaxation's first steps, and DFT finished it. No distortion of lower symmetry was looked for, except any that an order of spins or orbitals brings, so the crystal may be unstable against one.", "The hull is built from a list of measured and predicted phases of these elements, in the same method. Most of those were relaxed by a learned potential and then loosely by DFT, which in a few left the potential's cell as it was.", "In our tests the cohesive energies of 22 transition metals missed by 0.4 eV per atom on average, and a compound carries its elements' errors in proportion.", "The states at the Fermi level are averaged over about 0.1 eV.", "A label such as La1 counts that element's sites, in the structure's order.", "Our list of phases has no other structure of this formula, so none was compared."], "caution": "Some of these results are doubtful; see the notes after them.", "values": {"formation_energy_eV_per_atom": -0.21, "energy_above_hull_meV_per_atom": 16, "cohesive_energy_eV_per_atom": 4.05, "band_gap_eV": 0.0, "states_at_fermi_level_per_eV_per_atom": 1.11, "unenhanced_sommerfeld_coefficient_mJ_per_K2_per_mol_of_atoms": 2.62, "density_g_per_cm3": 6.01, "volume_Å3_per_atom": 29.48, "magnetic_order": "ferromagnetic", "kind_of_order_is_decided_in_this_method": false, "net_moment_μB_per_formula_unit": 0.99, "dimensions_of_bonding": 3, "is_polar": true, "nearest_neighbours_Å": {"La–Ni": 2.89, "Al–Al": 3.0, "Mg–Mg": 3.01, "La–Al": 3.38, "La–Mg": 3.5}, "neighbours": {"La1": "2 Al at 3.51 Å, 2 Ni at 3.58 Å and 10 La (2 at 3.59, 4 at 3.69 and 4 at 3.74 Å)", "La2": "2 Mg at 3.50 Å, 2 Ni at 3.61 Å and 10 La (2 at 3.65, 4 at 3.73 and 4 at 3.79 Å)", "La3": "2 Ni at 2.89 Å (155° apart), 2 Mg at 3.73 Å and 10 La (4 at 3.78 and 6 at 3.82 Å)", "La4": "2 Ni at 2.98 Å (147° apart), 2 Al at 3.46 Å and 10 La (2 at 3.67, 4 at 3.69 and 4 at 3.92 Å)", "La5": "3 Ni (2 at 2.89 and 1 at 2.93 Å), 9 La at 3.59 to 3.87 Å, 2 Mg at 3.60 Å and 1 Al at 3.62 Å", "La6": "3 Ni (1 at 2.89 and 2 at 2.94 Å), 1 Mg at 3.56 Å, 2 Al at 3.56 Å and 9 La at 3.57 to 3.92 Å", "La7": "1 Al at 3.38 Å, 10 La at 3.57 to 3.79 Å, 2 Ni at 3.61 and 3.65 Å and 1 Mg at 3.62 Å", "La8": "2 Ni at 2.91 and 2.94 Å (151° apart), 1 Mg at 3.58 Å, 1 Al at 3.63 Å and 10 La at 3.69 to 3.92 Å", "Mg": "1 Mg at 3.01 Å, 2 Al at 3.01 Å and 9 La at 3.50 to 3.73 Å [icosahedron]", "Ni1 and Ni2": "9 La (6 at 2.89 to 2.98 and 3 at 3.58 to 3.65 Å)", "Al": "1 Al at 3.00 Å, 2 Mg at 3.01 Å and 9 La at 3.38 to 3.63 Å [icosahedron]"}, "lowest_mixture_of_other_formulas": [{"formula": "La23Mg4Ni7", "space_group": "P6_3mc", "share_of_atoms": 0.687, "formation_energy_eV_per_atom": -0.182, "structure_is_from": "the Materials Project"}, {"formula": "La3Al", "space_group": "P6_3/mmc", "share_of_atoms": 0.232, "formation_energy_eV_per_atom": -0.259, "structure_is_from": "the Materials Project"}, {"formula": "LaNiAl", "space_group": "C2/m", "share_of_atoms": 0.076, "formation_energy_eV_per_atom": -0.532, "structure_is_from": "OQMD"}, {"formula": "LaMg", "space_group": "Pm-3m", "share_of_atoms": 0.005, "formation_energy_eV_per_atom": -0.125, "structure_is_from": "the Materials Project"}], "energy_above_that_mixture_meV_per_atom": 16}, "structure": {"cell": {"a": 10.012, "b": 10.009, "c": 14.123}, "sites": [["La", "2a", 0, 0, 0], ["La", "2a", 0, 0, 0.3757], ["La", "2b", 0, 0.5, 0.1249], ["La", "2b", 0, 0.5, 0.7381], ["La", "4c", 0.193, 0, 0.7861], ["La", "4d", 0, 0.1957, 0.5934], ["La", "8e", 0.1895, 0.1835, 0.1827], ["La", "8e", 0.1937, 0.3065, 0.9367], ["Mg", "4d", 0, 0.3498, 0.3665], ["Ni", "4c", 0.218, 0, 0.5797], ["Ni", "4d", 0, 0.2147, 0.7975], ["Al", "4c", 0.35, 0, 0.0173]], "relaxed_in": "r²SCAN", "before_relaxation": {"source": "a guess, made by putting other elements into another crystal's structure, and relaxing or resizing it with learned potentials", "space_group": "Imm2", "cell": {"a": 9.976, "b": 10.082, "c": 14.18}, "sites": [["La", "2a", 0, 0, 0], ["La", "2a", 0, 0, 0.3755], ["La", "2b", 0, 0.5, 0.1259], ["La", "2b", 0, 0.5, 0.7414], ["La", "4c", 0.1943, 0, 0.7884], ["La", "4d", 0, 0.1955, 0.5945], ["La", "8e", 0.1918, 0.1813, 0.1829], ["La", "8e", 0.192, 0.3072, 0.9394], ["Mg", "4d", 0, 0.3485, 0.3677], ["Ni", "4c", 0.2185, 0, 0.582], ["Ni", "4d", 0, 0.2152, 0.7994], ["Al", "4c", 0.35, 0, 0.0196]]}}, "notes_on_the_results": {"notes": ["The formation energy is relative to double hcp La, hcp Mg, ferromagnetic fcc Ni and fcc Al.", "The relaxed crystal is itself among the listed phases, one built by analogy with a form of Gd₈MgNi₂Al.", "The magnetic order is undecided, since the lowest states are too close to rank with confidence. DFT often gives a metal weak moments that the real one lacks, so this one's may not be real."]}, "run_times": {"relaxation_and_ground_state": ["The learned potential PET-OMat, first guess at the structure, which DFT may not use (24 atoms): 8 s on 4 vCPUs (AMD EPYC).", "r²SCAN single point, 2 runs (24 atoms): 53 s (48 k-points, light settings) and 2.3 min (16 k-points, spin-polarised) on 4 vCPUs (Intel Xeon).", "r²SCAN single point, 6 runs: from 70 s (24 atoms, 4×4×4 k-mesh, spin-polarised, light settings) to 25 min (48 atoms, 32 k-points, spin-polarised, light settings) on 16 vCPUs (Intel Xeon), summing to 44 min.", "r²SCAN relaxation (24 atoms, 72 k-points, spin-polarised, 5 steps): 5.4 min on 16 vCPUs (Intel Xeon).", "r²SCAN single point with band energies (24 atoms, 5×5×5 k-mesh, bands at 76 k-points, spin-polarised): 8.2 min on 16 vCPUs (Intel Xeon).", "Together these used 16 vCPU-hours."]}}